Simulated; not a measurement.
{"formula": "AlN", "space_group": "P6_3mc", "property": "relaxed structure and ground state", "method": {"name": "r²SCAN+D3", "program": "dft", "in_general": "The crystal is relaxed with density functional theory in a plane-wave PAW code, using r²SCAN+D3, with spin. That is r²SCAN, a meta-GGA functional, with the D3(BJ) correction for dispersion forces. DFT starts from a learned potential's guess (PET-MAD or PET-OMat) where that lies near the starting structure, and from the starting structure too where the guess goes far. A few collinear magnetic orders are tried wherever a moment survives, and the relaxation keeps the starting symmetry unless such an order lowers it. All this is at 0 K, for perfectly ordered crystals, without zero-point energy, spin–orbit coupling or a Hubbard U. D3 adds an attraction between pairs of atoms, whose strength goes by their elements and their numbers of neighbours. It is used with Becke–Johnson damping and without its three-body term. D4 has one, but its pair terms differ too, since they depend on charges and have other fitted numbers. In the binding between layers, chains or molecules, that difference outweighed the triples in about half of 38 crystals that we compared. For some elements the pairs' strength can change abruptly with the number of neighbours, which put steps of up to 75 meV per atom in the energies of their measured crystals as we scaled the cells. Such steps turned up with Cr, Mn, Fe, Co, Ni, Ge, Mo, Tc, Ru, Pd, In, Sn, W, Re, Tl and Pb, though seldom with some of them."}, "values": {"volume_Å3_per_atom": 10.31, "density_g_per_cm3": 3.3, "formation_energy_eV_per_atom": -1.675, "band_gap_eV": 4.96, "least_direct_gap_eV": 4.96, "magnetic_order": "none"}, "structure": {"cell": {"a": 3.098, "c": 4.961}, "sites": [["Al", "2b", "1/3", "2/3", 0], ["N", "2b", "1/3", "2/3", 0.3818]], "relaxed_in": "r²SCAN+D3", "starting_structure": "a measured one from the Crystallography Open Database", "before_relaxation": {"space_group": "P6_3mc", "cell": {"a": 3.111, "c": 4.978}, "sites": [["Al", "2b", "1/3", "2/3", 0], ["N", "2b", "1/3", "2/3", 0.385]]}}, "measured": ["Measured at an unlisted temperature: a = 3.111 Å and c = 4.978 Å (Wyckoff, Crystal Structures, volume 1, 1963; COD 9008860). The relaxed volume is 1.2% smaller. In the measured cell, the relaxed fractional coordinates put every atom within 0.01 Å of its measured place."], "notes_on_the_results": {"notes": ["Relaxed AlN: space group P6_3mc, 4 atoms in the primitive cell, 10.31 Å³ per atom, 3.30 g/cm³", "Neighbours: Al has 4 N (3 at 1.88 and 1 at 1.89 Å) [AlN₄ tetrahedron]. N has 4 Al (3 at 1.88 and 1 at 1.89 Å). The shortest Al–Al distance is 3.06 Å.", "Formation energy: −1.675 eV per atom, from fcc Al (space group Fm-3m) and N₂ molecules.", "Magnetism: no moments survive from a start with parallel spins.", "Band gap (r²SCAN+D3): 4.96 eV, direct, at Γ."]}, "run_times": {"this_calculation": ["r²SCAN+D3 single point, 2 runs (4 atoms): 3 s (320 k-points, spin-polarised) and 6 s (1,152 k-points) on 4 vCPUs (Intel Xeon).", "r²SCAN+D3 relaxation (4 atoms, 320 k-points, 4 steps): 4 s on 4 vCPUs (Intel Xeon).", "r²SCAN+D3 single point with band energies, 2 runs (4 atoms, 320 k-points): 2 s (bands at 129 k-points) and 2 s (bands at 3 k-points) on 4 vCPUs (Intel Xeon).", "s-dftd3, D3 dispersion energies at several volumes (4 atoms): 1 s on 4 vCPUs (AMD EPYC).", "Together these used 72 vCPU-seconds."]}}